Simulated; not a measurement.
{"formula": "Ni2VGa", "space_group": "Fm-3m", "property": "a structure, formation energy and energy above competing phases from up to four learned potentials", "method": {"name": "a look by learned potentials, starting from the crystal as relaxed in r²SCAN", "program": "UPET 0.3.1; MACE 0.3.16; ASE 3.30", "run_in": "the learned potential PET-OMATPES", "as_run": ["Learned potentials relaxed the crystal again, with its symmetry kept, so the structure and all values here come from their relaxations and not from DFT's. They give no moments and no gap. This is PET-OMATPES's structure."], "in_general": "Up to four learned potentials, and not DFT, relax the crystal, its elements and its likeliest competing phases: PET-MAD 1.6 and PET-OMATPES, which learned r²SCAN, and PET-OMat and MACE-MPA-0, which learned PBE. The first that suits it gives the values. None has dispersion or tells magnetic orders apart. For nine in ten dense, nonmagnetic crystals, volume was within 1% of r²SCAN's, and energy above competing phases within 25 meV per atom. ASE relaxes each structure, and our own scripts compare their energies. A gas is taken as a solid, with a fixed correction to r²SCAN's gas in the potentials that learned that functional."}, "notes": ["potential | learned from | space group | volume (Å³ per atom) | formation energy (eV per atom) | height above the lowest mixture (meV per atom) | height above the formula's lowest other listed structure (meV per atom)", "Fixed settings of the potentials' relaxations of a crystal and its competing phases, unless a run says otherwise: BFGS moves the atoms and the cell together, in steps of up to 0.15 Å, until the forces are under 0.003 eV/Å or ten energies in a row lie within 0.04 meV per atom. It stops after 300 steps, or fewer in a cell of over 20 atoms, and has then settled only if its energy moved by under 2 meV per atom in the last fifth of those steps."], "structure": {"cell": {"a": 5.741}, "sites": [["Ni", "8c", 0.25, 0.25, 0.25], ["V", "4a", 0, 0, 0], ["Ga", "4b", 0.5, 0.5, 0.5]], "relaxed_in": "r²SCAN", "starting_structure": "a measured one from the Crystallography Open Database"}, "values": {"volume_in_a_learned_potential_at_its_own_relaxed_structure_in_Å³_per_atom": 11.85, "formation_energy_in_a_learned_potential_at_its_own_relaxed_structures_in_eV_per_atom": -0.289, "energy_above_competing_phases_in_a_learned_potential_at_its_own_relaxed_structures_in_meV_per_atom": 14}, "notes_on_the_results": {"notes": ["Learned potentials relaxed the crystal again, with its symmetry kept, so the structure and all values here come from their relaxations and not from DFT's. They give no moments and no gap. This is PET-OMATPES's structure.", "Relaxed Ni₂VGa: space group Fm-3m, 4 atoms in the primitive cell, 11.85 Å³ per atom, 8.34 g/cm³", "{\"group\": \"Fm-3m\", \"cell\": {\"a\": 5.745}, \"sites\": [[\"Ni\", \"8c\", 0.25, 0.25, 0.25], [\"V\", \"4a\", 0, 0, 0], [\"Ga\", \"4b\", 0.5, 0.5, 0.5]]}", "Neighbours: Ni has 4 V at 2.49 Å, 4 Ga at 2.49 Å and 6 Ni at 2.87 Å. V has 8 Ni at 2.49 Å and 6 Ga at 2.87 Å. Ga has 8 Ni at 2.49 Å and 6 V at 2.87 Å.", "PET-OMATPES | r²SCAN | Fm-3m | 11.85 | −0.289 | 14 | 3", "PET-OMat | PBE | Fm-3m | 12.14 | −0.278 | 22 | 0", "MACE-MPA-0 | PBE | Fm-3m | 12.23 | −0.277 | 32 | 18", "Each potential's energies are on its own scale. It relaxed the elements too, and the listed phases that were likeliest to compete: 18 compounds of other formulas and one other structure of this formula. In PET-OMATPES the energy above these competing phases is 14 meV per atom, which is the height above the mixture. The crystal lies within 5 meV per atom of the lowest other listed structure in that potential, which counts as a tie.", "PET-MAD is left out, since it learned from calculations without spin. Given the above, the following numbers count as no result, and can be far off. PET-MAD gave a volume of 11.79 Å³ per atom, a formation energy of −0.371 eV per atom, a height of 3 meV per atom above the lowest mixture and a height of 0 meV per atom above the formula's lowest other listed structure.", "In PET-OMATPES and PET-MAD, the lowest mixture is 43% V₂NiGa (from Alexandria, space group Immm), 29% Ni₅Ga₃ (from the Materials Project, space group Cmmm) and 29% VNi₆Ga (from the Materials Project, space group P4/mmm), by atoms. In PET-OMat, it is 49% Ni₆Ga₅ (structure by analogy, space group C2/m), 30% V₃Ni (from the Materials Project, space group Pm-3n) and 21% VNi₆Ga (from the Materials Project, space group P4/mmm), by atoms. In MACE-MPA-0, it is 33% NiGa (structure by analogy, space group P2_13), 33% V₂NiGa (from Alexandria, space group I4/mmm, relaxed from Immm) and 33% VNi₃ (from the Materials Project, space group I4/mmm), by atoms. In PET-OMATPES, PET-OMat and MACE-MPA-0, the formula's lowest other listed structure is Ni₂VGa (structure by analogy, space group I4/mmm). In PET-MAD, it is Ni₂VGa (structure by analogy, space group Fm-3m, relaxed from I4/mmm).", "Relaxing the crystal took 3 steps in PET-OMATPES (from PET-OMat's result), 3 steps in PET-OMat and 3 steps in MACE-MPA-0."]}, "run_times": {"this_calculation": ["The learned potentials MACE-MPA-0, PET-MAD, PET-OMat and PET-OMATPES, relaxation in each, 25 runs: from 16 s (4 atoms) to 52 s (22 atoms) on 4 vCPUs, summing to 11 min."]}}